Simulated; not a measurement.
{"formula": "Sr6IrAu", "space_group": "C2/m", "property": "Mössbauer parameters", "of": {"nucleus": "197Au"}, "method": {"name": "r²SCAN+rVV10", "program": "dft", "known_error": "Those of linear gold(I) were 11 to 38% too small, and those of square-planar gold(III) up to 1.9 mm/s off, most of all where the measured one is near zero."}, "notes": ["Spin–orbit coupling is left out, which can move the gradients at and beside Ir and Au. In our tests it moved some heavy elements' by next to nothing, and Bi's in Bi₂Se₃ by over half.", "The line was fitted to shifts from −1.47 to +2.45 mm/s, so one outside that range may be further off."], "structure": {"cell": {"a": 7.482, "b": 12.894, "c": 7.465, "beta": 107.25}, "sites": [["Sr", "4i", 0.2471, 0, 0.7628], ["Sr", "8j", 0.2319, 0.1582, 0.2416], ["Ir", "2a", 0, 0, 0], ["Au", "2d", 0, 0.5, 0.5]], "relaxed_in": "r²SCAN+rVV10", "starting_structure": "a calculated one from the Alexandria database"}, "values": {"sites": {"Au": {"isomer_shift_mm_per_s": null, "quadrupole_splitting_mm_per_s": -0.65, "Vzz_1e21_V_per_m2": -6.03, "asymmetry": 0.24, "Vzz_axis": "along b"}}}, "ground_state": {"method": "r²SCAN+rVV10", "program": "dft", "energy_above_hull_meV_per_atom": 29, "magnetic_order": null}, "notes_on_the_results": {"notes": ["The parameters are for atoms at rest. Velocities are for the γ ray of 77.3 keV. The splitting has the sign of eQVzz, for the ground level's tabulated quadrupole moment Q of +547 mb (Stone, IAEA, INDC(NDS)-0833, 2021).", "At Au the isomer shift comes out as +8.66 mm/s.", "By Löwdin's projections in the DFT code, Au's d orbitals hold 9.69 electrons, and dxy + dx²−y² − (dxz + dyz)/2 − dz² is −0.01, with z along the axis of Vzz. These counts move charge from anions to cations, so they compare only between sites with like neighbours, and to about 0.03 electron. A positive imbalance makes Vzz more positive, but uneven p orbitals, which aren't counted, often outweigh it.", "The isomer shift is against a source in Pt, from the density at the nucleus by a straight line that is fitted to the measured shifts of 12 sites. It misses those by nearly a fifth of their range, so the shift isn't given as a value."]}, "run_times": {"this_property": ["r²SCAN+rVV10 single point with electric field gradients (8 atoms, 11×11×11 k-mesh): 77 s on 16 vCPUs (Intel Xeon).", "r²SCAN+rVV10 single point with electric field gradients on a coarser k-mesh as a check (8 atoms, 525 k-points): 2.5 min on 4 vCPUs (Intel Xeon).", "r²SCAN+rVV10 single point (8 atoms, 288 k-points): 20 s on 16 vCPUs (AMD EPYC).", "Together these used 36 vCPU-minutes."]}}